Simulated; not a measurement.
{"formula": "C7H6FNO", "space_group": "P2_1/c", "property": "relaxed structure and formation energy", "method": {"name": "r²SCAN+rVV10", "program": "dft", "known_error": "On molecular and organic crystals with hydrogen in our tests, none with a Hubbard U, it put 14 formation energies 0.1 eV per atom below their measured enthalpies, and made volumes 5% too small, on average. Its competing phases and elements may have used any of our builds. Put on one zero, their energies agreed within 0.13 meV per atom in nine of ten, but about one magnetic run in fifty ended in another state."}, "notes": ["The hull is built from a list of measured and predicted phases of these elements, in the same method. Most of those were relaxed by a learned potential and then loosely by DFT, which in a few left the potential's cell as it was.", "The formation energy leaves out zero-point energy, which matters with so much hydrogen, and in our tests those of compounds rich in N–H bonds lay 0.06 to 0.19 eV per atom below their measured enthalpies.", "The cohesive energy is relative to free atoms, and not to free molecules.", "An organic compound can lie far above the hull and still keep, since its bonds change only over high barriers.", "The groups are judged by their atoms' distances, and leave out bonds to metals.", "A label such as C1 counts that element's sites, in the structure's order.", "The formation energy is relative to graphite, H₂ molecules, O₂ molecules, N₂ molecules and F₂ molecules.", "Our list of phases has no other structure of this formula, so none was compared.", "In a crystal of molecules, the gap in r²SCAN+rVV10 was typically 35 to 45% narrower than by G₀W₀ in our tests."], "values": {"formation_energy_eV_per_atom": -0.326, "energy_above_hull_meV_per_atom": 235, "cohesive_energy_eV_per_atom": 5.11, "band_gap_eV": 3.9, "gap_is_direct": false, "least_direct_gap_eV": 3.96, "density_g_per_cm3": 1.5, "volume_Å3_per_atom": 9.64, "magnetic_order": "none", "covalent_groups_of_non_metals_per_formula_unit": {"C7H6FNO": 1}, "dimensions_of_bonding": 0, "is_polar": false, "nearest_neighbours_Å": {"H–N": 1.02, "C–H": 1.08, "C–O": 1.25, "C–F": 1.35, "C–C": 1.38}, "neighbours": {"C1, C3, C4 and C6": "1 H at 1.08 Å and 2 C at 1.38 to 1.40 Å (C–C–C 118 to 121°)", "C2": "1 F at 1.35 Å and 2 C at 1.38 Å", "C5": "3 C (2 at 1.40 and 1 at 1.49 Å)", "C7": "1 O at 1.25 Å, 1 N at 1.33 Å and 1 C at 1.49 Å", "H1, H2, H3 and H4": "1 C at 1.08 Å", "H5 and H6": "1 N at 1.02 Å, facing 1 O at 1.87 to 1.88 Å (N–H···O 173 to 178°)", "O": "1 C at 1.25 Å", "N": "2 H at 1.02 Å (120° apart) and 1 C at 1.33 Å", "F": "1 C at 1.35 Å"}, "lowest_mixture_of_other_formulas": [{"formula": "C", "share_of_atoms": 0.438}, {"formula": "NH4F", "space_group": "P-43m", "share_of_atoms": 0.375, "formation_energy_eV_per_atom": -0.962, "structure_is_from": "our own calculations"}, {"formula": "H2O", "space_group": "R-3", "share_of_atoms": 0.188, "formation_energy_eV_per_atom": -1.067, "structure_is_from": "the Materials Project"}], "energy_above_that_mixture_meV_per_atom": 235}, "structure": {"cell": {"a": 8.508, "b": 7.655, "c": 9.477, "beta": 91.87}, "sites": [["C", "4e", 0.0941, 0.0742, 0.3443], ["C", "4e", 0.1264, 0.2086, 0.4385], ["C", "4e", 0.1754, 0.5813, 0.8626], ["C", "4e", 0.2343, 0.1931, 0.5502], ["C", "4e", 0.2836, 0.6032, 0.975], ["C", "4e", 0.3116, 0.0349, 0.569], ["C", "4e", 0.3712, 0.7291, 0.4857], ["H", "4e", 0.0078, 0.0905, 0.2589], ["H", "4e", 0.1546, 0.6879, 0.7894], ["H", "4e", 0.258, 0.1967, 0.1194], ["H", "4e", 0.3969, 0.0207, 0.6554], ["H", "4e", 0.4079, 0.7477, 0.7017], ["H", "4e", 0.4945, 0.5677, 0.6168], ["O", "4e", 0.3904, 0.6399, 0.3769], ["N", "4e", 0.4289, 0.6798, 0.6116], ["F", "4e", 0.0491, 0.1391, 0.921]], "relaxed_in": "r²SCAN+rVV10", "before_relaxation": {"source": "a measured one from the Crystallography Open Database", "space_group": "P2_1/c", "cell": {"a": 8.871, "b": 7.63, "c": 9.608, "beta": 92.58}, "sites": [["C", "4e", 0.0963, 0.0691, 0.3459], ["C", "4e", 0.1265, 0.2048, 0.4388], ["C", "4e", 0.1782, 0.5853, 0.8634], ["C", "4e", 0.233, 0.1924, 0.5487], ["C", "4e", 0.2854, 0.6037, 0.9738], ["C", "4e", 0.3116, 0.0353, 0.5666], ["C", "4e", 0.3733, 0.7295, 0.4842], ["H", "4e", 0.0126, 0.0852, 0.262], ["H", "4e", 0.1614, 0.6909, 0.79], ["H", "4e", 0.2524, 0.1958, 0.1154], ["H", "4e", 0.3953, 0.0214, 0.6505], ["H", "4e", 0.4045, 0.7489, 0.6954], ["H", "4e", 0.4865, 0.5663, 0.6165], ["O", "4e", 0.3944, 0.6423, 0.3766], ["N", "4e", 0.4284, 0.6799, 0.6096], ["F", "4e", 0.0484, 0.1443, 0.9222]]}}, "measured": ["Measured at 100 K: a = 8.871 Å, b = 7.630 Å, c = 9.608 Å and β = 92.58° (Crystal Growth & Design, 2011; COD 4500480). The relaxed volume is 5.0% smaller. In the measured cell, the relaxed fractional coordinates put every atom within 0.08 Å of its measured place."], "notes_on_the_results": {"notes": ["DFT reaches this structure both by itself and after a learned potential has taken the relaxation's first steps. No distortion of lower symmetry was looked for, except any that an order of spins or orbitals brings, so the crystal may be unstable against one.", "Its volume ends 5% smaller than in the measured structure from which it began. The calculation leaves out thermal and zero-point expansion.", "The strongest bonds, judged by their lengths, form separate C₇H₆ONF groups, and the shortest contact between those is H–O at 1.87 Å. Between atoms other than H it is F–F at 2.75 Å.", "The NH₄F in the mixture lies 11 meV per atom below a measured form, which is in space group P6_3mc (COD 2107259).", "No moments survive from a start with parallel spins.", "The band gap is indirect, from the zone-boundary point k = (0.5, 0, 0) to Γ. The least direct gap lies at a point near k = (0.33, 0, −0.11). Here k is in the reciprocal axes of the conventional cell."]}, "run_times": {"relaxation_and_ground_state": ["The learned potential PET-MAD, first guess at the structure, which DFT may not use (64 atoms): 29 s on 4 vCPUs (Intel Xeon).", "r²SCAN+rVV10 single point, 2 runs (64 atoms, 3×3×3 k-mesh, spin-polarised): 10 s each on 16 vCPUs (AMD EPYC).", "r²SCAN+rVV10 relaxation, 5 runs (64 atoms): from 17 s (12 k-points, 7 steps) to 25 s (72 k-points, 2 steps) on 16 vCPUs, summing to 1.7 min.", "r²SCAN+rVV10 single point with band energies, 2 runs (64 atoms, 3×3×3 k-mesh): 13 s (bands at 32 k-points) and 69 s (bands at 69 k-points) on 16 vCPUs.", "Together these used 56 vCPU-minutes."]}}